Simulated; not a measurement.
{"formula": "BaY2PtO5", "space_group": "P4/mbm", "property": "spin–orbit splittings at the band edges", "method": {"name": "r²SCAN with spin–orbit coupling", "program": "dft", "known_error": "In our tests on 11 semiconductors with no atom heavier than tellurium, r²SCAN's split-off energies were typically 5% under the measured ones (in Carrier and Wei, arXiv:cond-mat/0403409), while its gaps are usually too narrow, and its spin splittings have had only one test against measurement (Sakano et al., arXiv:1205.3005)."}, "notes": ["The bands, and so the gap, were made self-consistent with spin–orbit coupling, with no atom moved.", "The crystal has an inversion, which with time reversal keeps every level twofold, so no band's spins are split.", "The remaining notes are on the crystal's structure and ground state.", "In our tests on compounds of Rh, Ir, Pd, Pt or Au with oxygen or a halogen, the gap in r²SCAN was typically 30 to 50% narrower than HSE06's, which may itself be too wide.", "With spin–orbit coupling a gap in r²SCAN is usually too narrow, so it needn't be nearer the real one than the gap without."], "structure": {"cell": {"a": 6.542, "c": 5.887}, "sites": [["Ba", "2a", 0, 0, 0], ["Y", "4h", 0.1743, 0.6743, 0.5], ["Pt", "2d", 0, 0.5, 0], ["O", "2b", 0, 0, 0.5], ["O", "8k", 0.3606, 0.8606, 0.2616]], "relaxed_in": "r²SCAN", "starting_structure": "a calculated one from the Alexandria database"}, "values": {"r²SCAN_gap_without_the_coupling_eV": 3.11, "r²SCAN_gap_with_the_coupling_eV": 2.92, "valence_top_at": "Z", "conduction_bottom_at": "M", "valence_spin_splitting_meV": 0, "valence_spin_splitting_coefficient_α_eV_Å": 0, "conduction_spin_splitting_meV": 0, "conduction_spin_splitting_coefficient_α_eV_Å": 0}, "ground_state": {"method": "r²SCAN", "program": "dft", "energy_above_hull_meV_per_atom": 8, "magnetic_order": "none"}, "notes_on_the_results": {"notes": ["Without the coupling, the valence edge at Z has three levels within 16 meV. With it, the second pair of levels there lies 7.1 meV lower than the first, and the third 240 meV lower. The closest fit to one threefold level has a split-off energy of 236 meV. That doesn't count as a value, since without the coupling another level lies only 65 meV beyond them, and may be among those pairs.", "Without the coupling, the conduction edge isn't a threefold level that lies clear of the other bands, so it gets no split-off energy."]}, "run_times": {"this_property": ["r²SCAN+SOC single point with band energies (18 atoms, 36 k-points, with a search for the band edges over many further k-points): 16 s on 16 vCPUs (AMD EPYC)."]}}